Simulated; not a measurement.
{"formula": "Y4SbTe3", "space_group": "Cmmm", "property": "plasma frequency and Fermi velocity", "method": {"name": "r²SCAN+rVV10", "program": "The DFT code and BoltzTraP2 26.3.1", "known_error": "In our tests on 28 metals, its plasma frequencies missed the measured ones by 13% in the median and were mostly too high, most of all in the magnets Fe and FeSn, at 1.7 and 2.6 times the measured."}, "notes": ["BoltzTraP2 interpolated the bands from 7456 irreducible k-points. The sums over the Fermi surface are at 300 K, without spin–orbit coupling. The plasma frequency is Drude's, unscreened. All electrons are taken to have one mean free path λ, which isn't calculated. Correlations that make electrons heavier are left out."], "structure": {"cell": {"a": 8.694, "b": 12.319, "c": 4.351}, "sites": [["Y", "4g", 0.2591, 0, 0], ["Y", "4j", 0, 0.2555, 0.5], ["Sb", "2c", 0.5, 0, 0.5], ["Te", "2d", 0, 0, 0.5], ["Te", "4e", 0.25, 0.25, 0]], "relaxed_in": "r²SCAN+rVV10", "starting_structure": "a calculated one from the Alexandria database"}, "values": {"plasma_frequency_eV": 4.47, "rms_fermi_velocity_1e5_m_per_s": 6.82, "resistivity_times_mean_free_path_1e-16_ohm_m2": 17.8, "lowest_plasma_frequency_eV": 4.3, "highest_plasma_frequency_eV": 4.66, "resistivity_times_mean_free_path_along_best_axis_1e-16_ohm_m2": 16.7, "resistivity_times_mean_free_path_along_worst_axis_1e-16_ohm_m2": 18.8}, "ground_state": {"method": "r²SCAN+rVV10", "program": "dft", "energy_above_hull_meV_per_atom": 10, "magnetic_order": "none"}, "notes_on_the_results": {"notes": ["The plasma frequency is 4.66 eV along c, 4.44 along b and 4.30 along a, with a root mean square of 4.47. On their own k-mesh, these sums have 0.48 states per eV and atom at the Fermi level.", "The resistivity times λ is 16.7 × 10⁻¹⁶ Ω m² along c, 18.1 along b and 18.8 along a, with a harmonic mean of 17.8."]}, "run_times": {"this_property": ["r²SCAN+rVV10 single point with band energies, 15 runs (8 atoms, 224 k-points): from 5 s (bands at 65 k-points) to 79 s (bands at 1,864 k-points) on 16 vCPUs, summing to 8.7 min.", "BoltzTraP2, band interpolation and Boltzmann transport, 5 runs (8 atoms, 5 bands): from 4 s (65 irreducible k-points) to 40 s (2,662 irreducible k-points) on 4 vCPUs (Intel Xeon), summing to 65 s.", "BoltzTraP2, band interpolation and Boltzmann transport (8 atoms, 5 bands, 7,456 irreducible k-points): 3.2 min on 32 vCPUs (AMD EPYC).", "Together these used 4.1 vCPU-hours."]}}